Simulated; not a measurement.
{"formula": "Ba4AgP", "space_group": "P4/mmm", "property": "plasma frequency and Fermi velocity", "method": {"name": "r²SCAN", "program": "The DFT code and BoltzTraP2 26.3.1", "known_error": "In our tests on 28 metals, its plasma frequencies missed the measured ones by 13% in the median and were mostly too high, most of all in the magnets Fe and FeSn, at 1.7 and 2.6 times the measured."}, "notes": ["BoltzTraP2 interpolated the bands from 220 irreducible k-points. The sums over the Fermi surface are at 300 K, without spin–orbit coupling. The plasma frequency is Drude's, unscreened. All electrons are taken to have one mean free path λ, which isn't calculated. Correlations that make electrons heavier are left out.", "These are the figures of the magnetic order that is given, and can change much with that order.", "The remaining notes are on the crystal's structure and ground state.", "r²SCAN can give a metal moments that are too large, or that the real one lacks, and can choose the wrong order."], "structure": {"cell": {"a": 5.561, "c": 8.01}, "sites": [["Ba", "4i", 0, 0.5, 0.2664], ["Ag", "1a", 0, 0, 0], ["P", "1d", 0.5, 0.5, 0.5]], "relaxed_in": "r²SCAN", "starting_structure": "a calculated one from the Alexandria database"}, "values": {"plasma_frequency_eV": 2.01, "rms_fermi_velocity_1e5_m_per_s": 3.49, "resistivity_times_mean_free_path_1e-16_ohm_m2": 45.0, "lowest_plasma_frequency_eV": 1.62, "highest_plasma_frequency_eV": 2.18, "resistivity_times_mean_free_path_along_best_axis_1e-16_ohm_m2": 39.2, "resistivity_times_mean_free_path_along_worst_axis_1e-16_ohm_m2": 64.0, "spin_polarisation_of_current_percent": 29}, "ground_state": {"method": "r²SCAN", "program": "dft", "energy_above_hull_meV_per_atom": null, "magnetic_order": "ferrimagnetic"}, "notes_on_the_results": {"notes": ["The plasma frequency is 2.18 eV in the ab plane and 1.62 along c, with a root mean square of 2.01.", "The resistivity times λ is 39.2 × 10⁻¹⁶ Ω m² in the ab plane and 64.0 along c, with a harmonic mean of 45.0.", "The mean plasma frequency is 1.20 eV for the spin of the positive moments and 1.62 eV for the spin of the negative moments, which add in squares. In these sums the two spins have 0.14 and 0.39 states per eV and atom, with root-mean-square velocities of 4.06 and 3.26 × 10⁵ m/s. With one relaxation time, the current's spin polarisation is 29%, in favour of the spin of the negative moments."]}, "run_times": {"this_property": ["r²SCAN single point with band energies, 5 runs (6 atoms, 384 k-points, spin-polarised): from 19 s (bands at 220 k-points) to 52 s (bands at 320 k-points) on 16 vCPUs (Intel Xeon), summing to 3.0 min.", "BoltzTraP2, band interpolation and Boltzmann transport, 3 runs (6 atoms, 11 bands): from 3 s (40 irreducible k-points) to 5 s (220 irreducible k-points) on 4 vCPUs (AMD EPYC), summing to 11 s.", "Together these used 49 vCPU-minutes."]}}